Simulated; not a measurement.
{"formula": "UB2O6", "space_group": "C2/c", "property": "quasiparticle band gap", "method": {"name": "G₀W₀ from r²SCAN with the DFT code's correction for the incomplete basis, without phonons or spin–orbit coupling, but for the values that name the coupling", "program": "The DFT code, with the basis correction from", "known_error": "In our tests on 2 compounds of Ce, G₀W₀ from r²SCAN with the basis correction and the self-energy's diagonal alone was 0.5 eV (382%) wider than the one measured band gap, of 0.13 eV. It lay 0.07 eV below one measured optical gap (2%), which an exciton can lower. Spin–orbit coupling was included in those tests. No compound of uranium was in those tests."}, "notes": ["For the gap with spin–orbit coupling, each band edge is moved as the coupling moves it in r²SCAN.", "Excitons absorb light below this gap: by some tens of meV in a covalent semiconductor, by up to several tenths of an eV in an oxide, and by 1 to 4 eV where molecular ions or separate groups, such as NO₂⁻ or VO₄³⁻, hold them.", "Coordinates of k are in the reciprocal axes of the conventional cell."], "caution": "Some of these results are doubtful; see the notes after them.", "structure": {"cell": {"a": 12.511, "b": 4.169, "c": 10.215, "beta": 122.77}, "sites": [["U", "4e", 0, 0.2255, 0.25], ["B", "8f", 0.1998, 0.3682, 0.7511], ["O", "8f", 0.0913, 0.2307, 0.4565], ["O", "8f", 0.1046, 0.2586, 0.7608], ["O", "8f", 0.1994, 0.3021, 0.233]], "relaxed_in": "r²SCAN+rVV10", "starting_structure": "a measured one from the Crystallography Open Database"}, "values": {"band_gap_eV": 5.47, "gap_type": "direct, or nearly so", "valence_top_at": "Γ", "conduction_bottom_at": "Γ", "least_direct_gap_eV": 5.47, "numerical_error_eV": 0.25, "quasiparticle_weight_at_valence_top": 0.76, "quasiparticle_weight_at_conduction_bottom": 0.72, "gap_between_the_same_states_in_r²SCAN_eV": 2.77, "gap_between_the_same_states_with_bare_exchange_eV": 17.4, "band_gap_with_spin_orbit_eV": 5.11, "least_direct_gap_with_spin_orbit_eV": 5.11}, "ground_state": {"method": "r²SCAN+rVV10", "program": "dft", "energy_above_hull_meV_per_atom": 0, "band_gap_eV": 2.77, "band_gap_with_spin_orbit_eV": 2.4, "magnetic_order": "none"}, "notes_on_the_results": {"notes": ["Those differ slightly, which adds to the error of any difference between the runs, and can by itself fail a check.", "G₀W₀ starts from r²SCAN without rVV10, whose gap on this structure is 2.77 eV.", "Other k-points, in another valley or along a flat band, lie so near an edge in energy that whether the gap is direct is too close to tell. Taken at face value, the valence band is 0.03 eV lower at a point near k = (0.42, 0.03, 0) than at Γ, and the conduction band is about as high at the zone-boundary point k = (1, 0, 0) as at Γ.", "On 30 k-points, with the screening and the empty bands cut off at 100 eV, G₀W₀'s gap is an unconverged 5.59 eV between the final edge states. Extrapolating the mesh, from 15 and 30 points, changes that by 0.00 eV. The DFT code's own correction for the incomplete basis, taken from two further runs on that finer mesh, one without it and one with it and with the program's own choice of bands and screening cutoff, changes it by −0.12 eV. An edge lies between the mesh's points, where the correction is interpolated. The numerical error is about ±0.25 eV, mostly from the basis. The basis's share of that error isn't measured for this crystal, but is taken as 40% of the correction, and at least 0.25 eV.", "The compact f levels of uranium converge very slowly with the basis in GW, so where they form a band edge, the gap rests on the DFT code's correction for that basis, and may be off by a few tenths of an eV. Its accuracy isn't established for uranium, where the error may be larger.", "An empty f level of uranium may form the conduction bottom.", "As is usual, this G₀W₀ takes only the self-energy's diagonal, and linearises the quasiparticle equation. The weights Z are from the runs without the basis correction.", "The DFT code gives the quasiparticle levels and their correction for the basis, and our own scripts extrapolate them in k-points and interpolate them onto a denser mesh of k-points."]}, "run_times": {"this_property": ["G₀W₀@r²SCAN quasiparticle energies with their ground state (18 atoms, 15 k-points, 565 bands, 100 eV screening cutoff): 54 s on 4 vCPUs (Intel Xeon).", "G₀W₀@r²SCAN quasiparticle energies with their ground state (18 atoms, 30 k-points, 565 bands, 100 eV screening cutoff): 22 s on 16 vCPUs (AMD EPYC).", "r²SCAN+rVV10 single point with band energies, 2 runs (18 atoms, 48 k-points): 10 s (bands at 12 k-points) and 10 s (bands at 1 k-point) on 4 vCPUs (Intel Xeon).", "G₀W₀@r²SCAN quasiparticle energies without the basis correction, with their ground state (18 atoms, 30 k-points, 565 bands, 100 eV screening cutoff): 86 s on 4 vCPUs (AMD EPYC).", "G₀W₀@r²SCAN quasiparticle energies with the basis correction, with their ground state (18 atoms, 30 k-points, 385 bands, 100 eV screening cutoff): 69 s on 4 vCPUs (AMD EPYC).", "r²SCAN single point (18 atoms, 48 k-points): 14 s on 4 vCPUs (AMD EPYC).", "r²SCAN single point (18 atoms, 180 k-points): 10 s on 16 vCPUs (AMD EPYC).", "r²SCAN single point with band energies (18 atoms, 48 k-points, bands at 90 k-points): 10 s on 16 vCPUs (AMD EPYC).", "r²SCAN single point with band energies (18 atoms, 48 k-points, bands at 28 k-points): 16 s on 4 vCPUs (AMD EPYC).", "r²SCAN+SOC single point with band energies (18 atoms, 48 k-points, with a search for the band edges over many further k-points): 11 s on 16 vCPUs (AMD EPYC).", "r²SCAN single point with band energies (18 atoms, 48 k-points, bands at 1 k-point): 14 s on 4 vCPUs (Intel Xeon).", "Together these used 32 vCPU-minutes."]}}